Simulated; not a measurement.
{"formula": "HfNiSi", "space_group": "F-43m", "property": "effective masses", "method": {"name": "r²SCAN without spin–orbit coupling or phonons, as the bare bands' conductivity masses, averaged over each edge's carriers at 300 K", "program": "The DFT code and BoltzTraP2 26.3.1", "known_error": "We have no test on the edges of a gap that may lie between d levels, whose masses depend strongly on the functional."}, "notes": ["The distance to the next band is the least at one k-point, among the states within 0.1 eV of the edge.", "Coordinates of k are in the reciprocal axes of the conventional cell.", "The remaining notes are on the crystal's structure and ground state.", "In an intermetallic compound, boride, carbide or silicide of a transition metal, the gap in r²SCAN can be too wide as well as too narrow."], "caution": "Some of these results are doubtful; see the notes after them.", "structure": {"cell": {"a": 5.753}, "sites": [["Hf", "4a", 0, 0, 0], ["Ni", "4c", 0.25, 0.25, 0.25], ["Si", "4b", 0.5, 0.5, 0.5]], "relaxed_in": "r²SCAN", "starting_structure": "a guess, made by putting other elements into another crystal's structure, and relaxing or resizing it with learned potentials"}, "values": {"electron_mass_mₑ": 0.66, "electron_density_of_states_mass_mₑ": 2.0, "effective_density_of_conduction_states_at_300_K_per_cm3": 7e+19, "conduction_bottom_at": "X", "distance_to_the_next_conduction_band_eV": 1.71, "hole_mass_mₑ": 0.84, "hole_density_of_states_mass_mₑ": 4.8, "effective_density_of_valence_states_at_300_K_per_cm3": 2.6e+20, "valence_top_at": "near k = (0.11, 0.11, 0)", "distance_to_the_next_valence_band_eV": 0.0}, "ground_state": {"method": "r²SCAN", "program": "dft", "energy_above_hull_meV_per_atom": 64, "magnetic_order": "none"}, "notes_on_the_results": {"notes": ["HSE06 puts the valence top at Γ, so the holes' masses may differ from these.", "The remaining notes are on the crystal's structure and ground state.", "The crystal lies 64 meV per atom above another structure of this formula, one from the Materials Project in space group Pnma."]}, "run_times": {"this_property": ["r²SCAN single point with band energies, 6 runs (3 atoms, 8×8×8 k-mesh): from 6 s (bands at 47 k-points) to 11 s (bands at 320 k-points) on 4 vCPUs (Intel Xeon), summing to 52 s.", "BoltzTraP2, band interpolation and Boltzmann transport (3 atoms, 4 bands, 668 irreducible k-points): 40 s on 4 vCPUs (AMD EPYC).", "Together these used 6.1 vCPU-minutes."]}}